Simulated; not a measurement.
{"title": "HF breaking the Si–O back bond of (*O)₃SiF, with NH₃ as the proton's relay, on α-cristobalite SiO₂(101) with 4.9 NH₂ per nm²", "sort": "cleavage of a back bond", "process": "chemical etching, by neutral molecules or atoms in a vacuum, with no ions, light or solvent", "equation": "(*O)₃SiF + HF(g) + NH₃(g) → (*O)₂SiF₂ + *OH + NH₃(g)", "notation": "A star marks an atom that is bound to the rest of the solid, a dot a dangling bond, and (g) one molecule or atom in the gas.", "surface": "α-cristobalite SiO₂(101) with 4.9 NH₂ per nm². On the reacting Si atom, F took the place of NH₂.", "molecules": ["HF, hydrogen fluoride", "NH₃, ammonia"], "series": [{"series": "A molecule breaks one of a surface atom's bonds (the etchant: HF; the surface: α-cristobalite SiO₂(101) with 4.9 NH₂ per nm²; the site: 1; the bond: to *O (a back bond); the atom's end groups: F; the atom's bonds to the solid: 3)", "what_changes": "the proton's relay", "here": "NH₃"}, {"series": "A molecule breaks one of a surface atom's bonds (the etchant: HF; the proton's relay: NH₃; the surface: α-cristobalite SiO₂(101) with 4.9 NH₂ per nm²; the site: 1; the bond: to *O (a back bond); the atom's bonds to the solid: 3)", "what_changes": "the atom's end groups", "here": "F"}, {"series": "A molecule breaks one of a surface atom's bonds (the etchant: HF; the proton's relay: NH₃; the atom's end groups: F; the atom's bonds to the solid: 3; the kind of bond: one to the solid)", "what_changes": "the surface and its site, and where an atom has unlike bonds the one that breaks", "here": "α-cristobalite SiO₂(101) with 4.9 NH₂ per nm²; site 1; (*O)₃SiF; bond to *O (a back bond)"}, {"series": "A molecule breaks one of a surface atom's bonds (the etchant: HF; the proton's relay: NH₃; the surface: α-cristobalite SiO₂(101) with 4.9 NH₂ per nm²; the site: 1; the atom's end groups at first: F; the kind of bond: one to the solid; the earlier steps' gas: HF)", "what_changes": "the number of earlier steps on that atom", "here": "0, (*O)₃SiF, bond to *O (a back bond)"}], "method": {"slab": "The slab was cut from the bulk crystal, with two sheets of tetrahedra. Its lowest layers are held at the bulk's places, and their cut bonds are capped with H. Its top was annealed with the learned potential PET-MAD-S 1.6, and r²SCAN+rVV10 then chose among several forms. For this record DFT relaxed all but the 40 held atoms of the slab's 118 (Si₃₂N₇H₂₂O₅₆F), in a periodic cell of 12.86 by 12.86 Å at 99° (1.63 nm²) that is 25 Å high. The cell's sides and the held atoms' places were set beforehand, with our DFT code, another plane-wave PAW code.", "dft": "Plane-wave PAW DFT in VASP 6.6.1, with a cutoff of 500 eV, the Γ point alone, Gaussian smearing of 0.01 eV and a dipole correction. Each gas is one molecule in a box, at the same cutoff. The PAW datasets are VASP's F_GW_new, H_GW, N_GW_new, O_GW_new and Si, whose projectors are applied in real space on slabs. Structures were converged on r²SCAN+rVV10's own forces, to 0.03 eV/Å unless a doubt says otherwise, by our optimiser, in which a learned potential only chooses the next point. Each energy is then a single point from a fresh start, with its total moment held at a whole number. Where a closed shell on a slab had orbitals that polarise easily, or a narrow gap, a start with opposed moments was tried too, and a triplet if that won, if the gap was narrow or, in r²SCAN+rVV10, if one atom had filled and empty levels close together. A molecule with a small gap was tried at other total moments. Other methods began from r²SCAN+rVV10's moments, and on a slab kept an open shell's total. The lowest state is given, and that search can miss a lower one. The values in HSE06-D3(BJ), rev-vdW-DF2 and RPBE are such single points on r²SCAN+rVV10's structures, and not those methods' own minima or saddles. RPBE has no dispersion term, so can put a state that dispersion binds, as it does a large adsorbed molecule, far too high. Short launches in RPBE start each run, seed its spins, and print the charges of r²SCAN+rVV10's orbitals, which they then hold still. Their energies and forces, of which VASP can warn, aren't used. HSE06's exact exchange is on VASP's coarser grid (PRECFOCK = Fast), which by an estimate puts about 1% of such cases off by 0.02 to 0.05 eV, or over 10% of a small value.", "search": "Paths were searched with the potential PET-MAD (PET-MAD-S 1.6, learned from r²SCAN without spin), with D3(BJ) added. From 3 choices of reacting atoms it relaxed 179 poses with the bonds half made, tried to climb from 28 of them to saddles, and drove the bonds from 16 other starts, and found 16 paths, repeats included. 5 of the lowest paths were then tried in DFT. The record gives one that runs downhill from the gas if there is one, and otherwise the lowest, preferring those without side reactions. Each saddle has a negative curvature in DFT, and was followed down on both sides. A lower path, or another reaction altogether, may exist. Any barrier between the gas and the path's start wasn't searched for in DFT. Beside those counts, a second search from 40 new starts, with another learned potential, offered DFT two further paths. The lowest product was also sought by a second search, from new starts. Adsorbed forms were then sought again, by 350 relaxations on PET-MAD, this time also keeping those in which a proton passes to a base. Some began on the nearby NH₂ groups, which was only tried for hydrogen halides. DFT relaxed none of the new forms.", "clusters": "A value “on a cluster” is the slab's in HSE06-D3(BJ), plus the named method's less HSE06-D3(BJ)'s on H9F2NO3Si2, which is cut from each structure around the reacting atoms, with H on its 5 cut bonds. A gas is its own cluster. Those runs are PySCF's, all-electron and scalar-relativistic (X2C), with density fitting and no counterpoise correction. The functionals are in x2c-TZVPPall with added diffuse functions, and the VV10 and rVV10 terms are evaluated on densities that were converged without them. CCSD(T) is on restricted Hartree–Fock orbitals in x2c-TZVPPall, with a frozen core, and without the empty natural orbitals that MP2 and HSE06 hardly fill. MP2 adds those orbitals and the step to x2c-QZVPPall with diffuse functions, without extrapolating. Whatever the cluster leaves out, such as most of a molecule's binding by dispersion, stays the hybrid's. As a test of the cut, the change from r²SCAN+rVV10 to HSE06-D3(BJ) in the barrier differs by 0.00 eV between cluster and slab, or 0% of that value. In six steps of deposition, ωB97M-V's values on a cluster lay a mean 0.07 eV (6%) from its values on the whole slab in our DFT code, mostly binding more, and 0.19 eV (25%) for one adsorption.", "zero_point_terms": "They are harmonic, from the vibrations of 12 atoms at and around the reacting bonds, with all the others held. DFT's are from central differences of 0.03 Å, which soften the turning of an X–H, so that a free H₂'s or HF's reads up to about 200i cm⁻¹. "}, "known_errors": ["Where 17 saddles from the same search were set against experiments, mostly for small molecules on silicon and metals, r²SCAN+rVV10's energy from the gas was off by 0.38 eV on average (70% of their mean size), and too low in 16. Against seven measured activation energies of eliminations from silanes, halodisilanes and germanes in the gas, r²SCAN+rVV10 with zero-point terms was off by 0.18 eV on average (8%), and missed our mark on the changes between like reactions (0.28 eV off, or about 100% of their mean size). On those molecules ωB97M-V (7%) and CCSD(T) (5%) met our marks. The highest step of one atom's removal didn't predict the measured activation energies of eight whole etches of Si and SiO₂, and missed our mark. Three of those, all by halogens or their atoms, had a stage for which no path to a stable product was found, and the other five were off by 0.8 eV on average (about 80%). These checks, and any counts of repeated searches, are from calculations in our DFT code, another code. The quickest 26 of 28 steps that were searched afresh in both codes had the same sort of outcome, though in one a search found only a part of the path. Their r²SCAN+rVV10 barriers and other energies differed by a mean 0.018 eV (under 2%), and by at most 0.05 eV but for two reaction energies (0.13 and 0.28 eV), whose searches probably found different products. The other 2 weren't compared.", "In a random 44 steps with a whole barrier, a harder search from another seed moved that by a mean 0.04 eV (3%), and lowered no highest saddle by over 0.05 eV, but in two it found only a barrier 0.3 or 0.5 eV (5 or 48%) higher. Of eight with a partial or stray path, it lowered one by 1.05 eV (75% of those barriers' mean). Of 11 with no barrier, it gave a saddle in one. ", "Energies are electronic ones, extrapolated to no smearing, with no zero-point, thermal or entropy terms and no spin–orbit coupling. They hold for this slab and coverage, and the slab's size wasn't varied for this case.", "A lower adsorbed form may still lie nearby. "], "doubts": ["Some of these results are doubtful; see the notes after them."], "reacting_bonds": {"mechanism_searched": "The reacting Si atom gains F, and the O atom from which it parts gains H. The proton goes by way of NH₃, which takes it and gives up one of its own.", "site_and_mechanism": "by a relay", "bonds_to_form": ["Si81–F119", "N121–H120", "O78–H122"], "bonds_to_break": ["F119–H120", "N121–H122", "Si81–O78"]}, "outcome": "Two saddles were found on the path. The step's largest rise is from the adsorbed complex to the products apart.", "values": [{"quantity": "barrier", "definition": "The energy of saddle 2 less that of the adsorbed complex. It's the path's largest rise from a minimum to a later saddle. The path itself starts 0.05 eV above the latter, and no barrier between those two was calculated.", "eV": {"r²SCAN+rVV10": 0.81, "CCSD(T) on a cluster": 0.9, "HSE06-D3(BJ)": 0.95, "rev-vdW-DF2": 0.9, "RPBE": 1.19, "ωB97M-V on a cluster": 0.84}, "agreement": "The slab's 3 methods with dispersion span 0.14 eV, or 17% of r²SCAN+rVV10's value.", "zero_point_term_to_add_eV": {"r²SCAN+rVV10": 0.02}}, {"quantity": "saddle's energy from the gas", "definition": "The energy of saddle 2 less that of the reactants apart. It's negative where the saddle lies below the gas's level.", "eV": {"r²SCAN+rVV10": -0.46, "CCSD(T) on a cluster": -0.13, "HSE06-D3(BJ)": -0.24, "rev-vdW-DF2": -0.3, "RPBE": 0.62, "ωB97M-V on a cluster": -0.25}, "agreement": "The slab's 3 methods with dispersion agree on the sign, and span 0.22 eV, or 48% of r²SCAN+rVV10's value. RPBE, without dispersion, has the opposite sign to r²SCAN+rVV10.", "zero_point_term_to_add_eV": {"r²SCAN+rVV10": 0.18}}, {"quantity": "reverse barrier", "definition": "The energy of saddle 1 less that of intermediate 1. It's the largest such rise on the way back from the path's end.", "eV": {"r²SCAN+rVV10": 0.24, "CCSD(T) on a cluster": 0.26, "HSE06-D3(BJ)": 0.21, "rev-vdW-DF2": 0.24, "RPBE": 0.1, "ωB97M-V on a cluster": 0.26}, "agreement": "The slab's 3 methods with dispersion span 0.03 eV, or 12% of r²SCAN+rVV10's value.", "zero_point_term_to_add_eV": {"r²SCAN+rVV10": -0.1}}, {"quantity": "largest rise", "definition": "Each method's own largest rise from one state to a later one, between the reactants and the products, among the states that it calculated. In r²SCAN+rVV10 it's from the adsorbed complex to the products apart. In r²SCAN+rVV10 its surface after the step lies 0.49 eV above the lowest product found, so a better way to the gas may need up to that much less.", "eV": {"r²SCAN+rVV10": 1.25, "CCSD(T) on a cluster": 1.17, "HSE06-D3(BJ)": 1.32, "rev-vdW-DF2": 1.29, "RPBE": 1.19, "ωB97M-V on a cluster": 1.18}, "agreement": "The slab's 3 methods with dispersion span 0.07 eV, or 6% of r²SCAN+rVV10's value.", "zero_point_term_to_add_eV": {"r²SCAN+rVV10": -0.06}}, {"quantity": "adsorption energy", "definition": "The energy of the adsorbed complex less that of the reactants apart. It's negative where the gas binds, before it reacts. Only places near the reacting sites were searched.", "eV": {"r²SCAN+rVV10": -1.27, "CCSD(T) on a cluster": -1.03, "HSE06-D3(BJ)": -1.19, "rev-vdW-DF2": -1.2, "RPBE": -0.57, "ωB97M-V on a cluster": -1.09}, "agreement": "The slab's 3 methods with dispersion agree on the sign, and span 0.08 eV, or 6% of r²SCAN+rVV10's value. RPBE, without dispersion, has the same sign as r²SCAN+rVV10.", "zero_point_term_to_add_eV": {"r²SCAN+rVV10": 0.16}}, {"quantity": "reaction energy", "definition": "The energy of the products apart less that of the reactants apart. It's negative where the step releases energy. The surface after was relaxed from this path's end, and may not be in its lowest form.", "eV": {"r²SCAN+rVV10": -0.03, "CCSD(T) on a cluster": 0.14, "HSE06-D3(BJ)": 0.14, "rev-vdW-DF2": 0.09, "RPBE": 0.4, "ωB97M-V on a cluster": 0.09}, "agreement": "The slab's 3 methods with dispersion lie on both sides of zero, and span 0.17 eV.", "zero_point_term_to_add_eV": {"r²SCAN+rVV10": 0.1}}, {"quantity": "reaction energy to the lowest product found", "definition": "The same equation's energy, to the lowest product of a separate search over sites and conformers, which a learned potential proposed and DFT relaxed. No path to that product was calculated. This case's series take this value. Its route or site: by a relay. In it O57 is bonded to H122 and Si53; Si81 is bonded to F118, F119, O78 and O85; F119 is bonded to Si81; H122 is bonded to O57.", "eV": {"r²SCAN+rVV10": -0.51, "HSE06-D3(BJ)": -0.37, "rev-vdW-DF2": -0.42, "RPBE": -0.11}, "agreement": "The slab's 3 methods with dispersion agree on the sign, and span 0.14 eV, or 27% of r²SCAN+rVV10's value. RPBE, without dispersion, has the same sign as r²SCAN+rVV10."}, {"quantity": "reaction energy before anything leaves", "definition": "The energy of the path's end less that of the reactants apart.", "eV": {"r²SCAN+rVV10": -0.48, "CCSD(T) on a cluster": -0.16, "HSE06-D3(BJ)": -0.25, "rev-vdW-DF2": -0.3, "RPBE": 0.54, "ωB97M-V on a cluster": -0.26}, "agreement": "The slab's 3 methods with dispersion agree on the sign, and span 0.23 eV, or 48% of r²SCAN+rVV10's value. RPBE, without dispersion, has the opposite sign to r²SCAN+rVV10.", "zero_point_term_to_add_eV": {"r²SCAN+rVV10": 0.19}}, {"quantity": "desorption energy of what leaves", "definition": "The energy of the products apart less that of the path's end. It includes the surface's relaxation afterwards, and no barrier to it was searched for. In r²SCAN+rVV10 its surface after the step lies 0.49 eV above the lowest product found, so a better way to the gas may need up to that much less.", "eV": {"r²SCAN+rVV10": 0.45, "CCSD(T) on a cluster": 0.3, "HSE06-D3(BJ)": 0.38, "rev-vdW-DF2": 0.39, "RPBE": -0.14, "ωB97M-V on a cluster": 0.35}, "agreement": "The slab's 3 methods with dispersion agree on the sign, and span 0.07 eV, or 16% of r²SCAN+rVV10's value. RPBE, without dispersion, has the opposite sign to r²SCAN+rVV10.", "zero_point_term_to_add_eV": {"r²SCAN+rVV10": -0.09}}], "rate_constants": {"about": "log₁₀ of rates in s⁻¹ over one saddle at one site, by harmonic transition-state theory. Each takes its method's energies, and r²SCAN+rVV10's quantum vibrations of the atoms that the zero-point terms cover, with those under 50 cm⁻¹ raised to that. The spread is that of the methods with dispersion. It isn't the whole error, since tunnelling, other paths, anharmonic motion and the other atoms' entropy are left out. None is given where a barrier is too low for the theory, or from a molecule that the method binds by under 3kT. They haven't been checked against measurements, and aren't rates of growth or etching.", "tables": [{"of": "Backwards from intermediate 1 over saddle 1. The molecule can desorb instead, so this doesn't rank gases by how readily they react.", "rates": [{"celsius": 25, "log10_per_second": {"r²SCAN+rVV10": 10.4, "CCSD(T) on a cluster": 10.1, "HSE06-D3(BJ)": 10.9, "rev-vdW-DF2": 10.4, "RPBE": null, "ωB97M-V on a cluster": 10.2}, "spread_in_decades": 0.8}, {"celsius": 250, "log10_per_second": {"r²SCAN+rVV10": 11.6, "CCSD(T) on a cluster": 11.4, "HSE06-D3(BJ)": 11.9, "rev-vdW-DF2": 11.6, "RPBE": null, "ωB97M-V on a cluster": 11.5}, "spread_in_decades": 0.5}, {"celsius": 600, "log10_per_second": {"r²SCAN+rVV10": 12.3, "CCSD(T) on a cluster": 12.2, "HSE06-D3(BJ)": null, "rev-vdW-DF2": 12.3, "RPBE": null, "ωB97M-V on a cluster": 12.2}}]}]}, "notes": ["Where two minima follow each other on the path, the saddle between them wasn't located. They can differ in conformation or in bonding."], "states": {"about": "All of these are r²SCAN+rVV10's, unless a key names another method. An atom's number is its place in the cell, and a bonded neighbour is any atom within about 1.3 times the sum of the covalent radii, which at a saddle can be a mere contact. Energies count from the surface before the step, with any arriving gas far away. An imaginary wavenumber is from DFT's curvature along a direction that the optimiser's model gave, so its size is roughly a lower limit. Stiff vibrations are the harmonic ones above 1300 cm⁻¹, of the atoms around the reacting bonds alone. A slab's gap and edges are those of the whole thin slab at its k-points, surface states and underside included, so they aren't the material's own. Where a molecule has no bound empty level, its LUMO is a state of its box. The dipole is the whole cell's, and is positive where its positive end is on top. Bader's charges are from VASP's smooth valence density, in basins that critic2 found, and in tests lay up to 0.23 e from those of our DFT code (about 6% of Si's, and 10% of H's). ", "in_order": [{"state": "the surface before the step", "is": "a minimum", "lengths_Å": {"Si81–O78": 1.61}, "bonded_neighbours_Å": {"O78": "Si81 1.61, Si54 1.63", "Si81": "F118 1.59, O78 1.61, O85 1.61, O57 1.61"}, "bader_charges_e": {"O78": -1.63, "Si81": 3.26}, "gap_eV": {"r²SCAN+rVV10": 5.26, "HSE06-D3(BJ)": 5.92}, "band_edges_from_the_vacuum_eV": {"r²SCAN+rVV10": {"highest_filled": -5.86, "lowest_empty": -0.6}, "HSE06-D3(BJ)": {"highest_filled": -6.62, "lowest_empty": -0.7}}, "dipole_e_Å": 1.04, "angles_deg": {"Si81–O78–Si54": 139}}, {"state": "the first arriving gas", "is": "a molecule of HF", "lengths_Å": {"F119–H120": 0.92}, "stiff_vibrations_per_cm": [4055], "bonded_neighbours_Å": {"F119": "H120 0.92", "H120": "F119 0.92"}, "bader_charges_e": {"F119": -0.77, "H120": 0.77}, "homo_lumo_gap_eV": {"r²SCAN+rVV10": 9.72, "HSE06-D3(BJ)": 10.73}}, {"state": "the second arriving gas", "is": "a molecule of NH₃", "lengths_Å": {"N121–H122": 1.01}, "stiff_vibrations_per_cm": [1663, 1665, 3449, 3570, 3574], "bonded_neighbours_Å": {"N121": "H123 1.01, H122 1.01, H124 1.01", "H122": "N121 1.01"}, "bader_charges_e": {"N121": -1.23, "H122": 0.41}, "homo_lumo_gap_eV": {"r²SCAN+rVV10": 6.21, "HSE06-D3(BJ)": 6.75}}, {"state": "the adsorbed complex", "is": "a minimum off the path, the lowest that was found with the gas whole, which may lie at another site", "energy_eV": -1.27, "lengths_Å": {"N121–H120": 1.44, "F119–H120": 1.04, "N121–H122": 1.02, "H124–N109": 2.14, "F119–H107": 2.11}, "stiff_vibrations_per_cm": [1304, 1642, 1678, 2020, 3310, 3483, 3558], "bonded_neighbours_Å": {"H107": "N99 1.02", "N109": "H112 1.02, H115 1.02, Si82 1.71", "F119": "H120 1.04", "H120": "F119 1.04", "N121": "H123 1.01, H122 1.02, H124 1.03", "H122": "N121 1.02", "H124": "N121 1.03"}, "bader_charges_e": {"H107": 0.47, "N109": -1.69, "F119": -0.82, "H120": 0.7, "N121": -1.3, "H122": 0.46, "H124": 0.51, "sum over the atoms from the gas": -0.02}, "gap_eV": {"r²SCAN+rVV10": 5.33, "HSE06-D3(BJ)": 6.03}, "dipole_e_Å": 0.75}, {"state": "the path's start", "is": "a minimum", "energy_eV": -1.23, "lengths_Å": {"Si81–F119": 3.7, "N121–H120": 1.44, "O78–H122": 2.96, "F119–H120": 1.04, "N121–H122": 1.02, "Si81–O78": 1.61}}, {"state": "saddle 1", "is": "a saddle", "energy_eV": -0.96, "lengths_Å": {"Si81–F119": 2.25, "N121–H120": 1.26, "O78–H122": 3.85, "F119–H120": 1.16, "N121–H122": 1.02, "Si81–O78": 1.62}, "angles_deg": {"H120–F119–Si81": 129, "O78–Si81–F119": 79, "F119–H120–N121": 174, "H122–N121–H120": 107, "N121–H122–O78": 90, "Si81–O78–H122": 102}, "stiff_vibrations_per_cm": [1361, 1463, 1503, 1665, 1704, 3178, 3416, 3554], "bonded_neighbours_Å": {"O78": "Si54 1.61, Si81 1.62", "Si81": "F118 1.60, F119 2.25, O78 1.62, O85 1.62, O57 1.66", "F119": "H120 1.16, Si81 2.25", "H120": "F119 1.16, N121 1.26", "N121": "H123 1.01, H122 1.02, H124 1.03, H120 1.26", "H122": "N121 1.02"}, "bader_charges_e": {"O78": -1.63, "Si81": 3.27, "F119": -0.81, "H120": 0.65, "N121": -1.34, "H122": 0.49}, "gap_eV": {"r²SCAN+rVV10": 5.27, "HSE06-D3(BJ)": 5.9}, "dipole_e_Å": 1.04}, {"state": "intermediate 1", "is": "a minimum", "energy_eV": -1.2, "lengths_Å": {"Si81–F119": 1.76, "N121–H120": 1.06, "O78–H122": 3.38, "F119–H120": 1.52, "N121–H122": 1.03, "Si81–O78": 1.65}, "bonded_neighbours_Å": {"O78": "Si54 1.61, Si81 1.65", "Si81": "F118 1.65, F119 1.76, O78 1.65, O85 1.66, O57 1.71", "F119": "Si81 1.76", "H120": "N121 1.06", "N121": "H123 1.01, H122 1.03, H124 1.05, H120 1.06", "H122": "N121 1.03"}, "bader_charges_e": {"O78": -1.63, "Si81": 3.29, "F119": -0.85, "H120": 0.61, "N121": -1.38, "H122": 0.55}, "gap_eV": {"r²SCAN+rVV10": 5.24, "HSE06-D3(BJ)": 5.83}, "dipole_e_Å": 1.29}, {"state": "intermediate 2", "is": "a minimum", "energy_eV": -0.92, "lengths_Å": {"Si81–F119": 1.68, "N121–H120": 1.04, "O78–H122": 1.88, "F119–H120": 2.98, "N121–H122": 1.04, "Si81–O78": 1.76}}, {"state": "saddle 2", "is": "a saddle", "energy_eV": -0.46, "lengths_Å": {"Si81–F119": 1.61, "N121–H120": 1.02, "O78–H122": 1.04, "F119–H120": 3.22, "N121–H122": 1.6, "Si81–O78": 2.26}, "angles_deg": {"H120–F119–Si81": 112, "O78–Si81–F119": 75, "F119–H120–N121": 60, "H122–N121–H120": 107, "N121–H122–O78": 170, "Si81–O78–H122": 93}, "stiff_vibrations_per_cm": [1385, 1627, 1664, 2413, 3364, 3519, 3582], "bonded_neighbours_Å": {"O78": "H122 1.04, Si54 1.62, Si81 2.26", "Si81": "F119 1.61, F118 1.61, O85 1.61, O57 1.62, O78 2.26", "F119": "Si81 1.61", "H120": "N121 1.02", "N121": "H123 1.01, H124 1.01, H120 1.02", "H122": "O78 1.04"}, "bader_charges_e": {"O78": -1.53, "Si81": 3.26, "F119": -0.85, "H120": 0.47, "N121": -1.27, "H122": 0.67}, "gap_eV": {"r²SCAN+rVV10": 5.23, "HSE06-D3(BJ)": 5.91}, "dipole_e_Å": 1.1}, {"state": "the path's end", "is": "a minimum", "energy_eV": -0.48, "lengths_Å": {"Si81–F119": 1.59, "N121–H120": 1.02, "O78–H122": 1.02, "F119–H120": 3.27, "N121–H122": 1.66, "Si81–O78": 2.58}, "stiff_vibrations_per_cm": [1628, 1666, 2731, 3376, 3525, 3586], "bonded_neighbours_Å": {"O78": "H122 1.02, Si54 1.60", "Si81": "F119 1.59, F118 1.60, O85 1.60, O57 1.61", "F119": "Si81 1.59", "H120": "N121 1.02", "N121": "H123 1.01, H124 1.01, H120 1.02", "H122": "O78 1.02"}, "bader_charges_e": {"O78": -1.52, "Si81": 3.27, "F119": -0.85, "H120": 0.48, "N121": -1.28, "H122": 0.68}, "gap_eV": {"r²SCAN+rVV10": 5.18, "HSE06-D3(BJ)": 5.82}, "dipole_e_Å": 1.13}, {"state": "the surface after the step", "is": "a minimum", "lengths_Å": {"Si81–F119": 1.58, "O78–H122": 0.97, "Si81–O78": 2.69}, "stiff_vibrations_per_cm": [3722], "bonded_neighbours_Å": {"O78": "H122 0.97, Si54 1.63", "Si81": "F119 1.58, F118 1.59, O85 1.60, O57 1.61", "F119": "Si81 1.58", "H122": "O78 0.97"}, "bader_charges_e": {"O78": -1.5, "Si81": 3.27, "F119": -0.85, "H122": 0.69}, "gap_eV": {"r²SCAN+rVV10": 5.23, "HSE06-D3(BJ)": 5.97}, "band_edges_from_the_vacuum_eV": {"r²SCAN+rVV10": {"highest_filled": -5.99, "lowest_empty": -0.76}, "HSE06-D3(BJ)": {"highest_filled": -6.76, "lowest_empty": -0.79}}, "dipole_e_Å": 0.84}, {"state": "the leaving gas", "is": "a molecule of NH₃", "lengths_Å": {"N121–H120": 1.01}, "stiff_vibrations_per_cm": [1663, 1665, 3448, 3569, 3573], "bonded_neighbours_Å": {"H120": "N121 1.01", "N121": "H123 1.01, H120 1.01, H124 1.01"}, "bader_charges_e": {"H120": 0.41, "N121": -1.23}, "homo_lumo_gap_eV": {"r²SCAN+rVV10": 6.21, "HSE06-D3(BJ)": 6.75}}]}, "structures": {"about": "Positions in Å of the reacting groups and the atoms that hold them, with the vacuum along +z. The minima and saddles are r²SCAN+rVV10's. The slab is periodic in its plane, so two bonded atoms may be printed a cell apart.", "the path's start": "Si54 4.68 0.41 11.33; O57 7.40 -1.59 11.66; O78 5.91 0.45 12.40; Si81 7.23 -0.41 12.73; O85 8.51 0.57 12.84; F118 7.07 -1.08 14.16; F119 5.03 0.43 15.59; H120 5.77 1.13 15.35; N121 6.68 2.17 14.96; H122 6.23 2.74 14.24; H123 6.92 2.80 15.72; H124 7.55 1.85 14.56", "saddle 1": "Si54 4.65 0.40 11.30; O57 7.42 -1.43 11.63; O78 5.78 0.35 12.45; Si81 7.16 -0.38 12.89; O85 8.47 0.57 12.89; F118 7.05 -1.46 14.07; F119 6.68 0.80 14.74; H120 6.69 1.95 14.90; N121 6.60 3.18 15.13; H122 5.80 3.53 14.60; H123 6.44 3.34 16.12; H124 7.44 3.71 14.83", "saddle 2": "Si54 4.82 0.43 11.33; O57 7.46 -1.71 11.95; O78 6.09 0.59 12.33; Si81 7.67 -0.75 13.24; O85 8.55 0.58 12.97; F118 8.64 -1.54 14.25; F119 6.44 -0.80 14.28; H120 5.29 2.15 14.90; N121 6.24 2.03 14.53; H122 6.09 1.24 13.14; H123 6.61 2.96 14.36; H124 6.81 1.56 15.21", "the path's end": "Si54 4.81 0.45 11.32; O57 7.54 -1.79 12.06; O78 6.06 0.67 12.30; Si81 7.87 -0.86 13.33; O85 8.63 0.50 12.97; F118 8.84 -1.60 14.35; F119 6.61 -0.79 14.30; H120 5.29 2.12 14.95; N121 6.24 2.03 14.61; H122 6.08 1.25 13.15; H123 6.61 2.96 14.46; H124 6.80 1.55 15.30"}, "notes_on_the_results": {"doubts": ["Its top sheet keeps the crystal's tilts. In r²SCAN+rVV10 another pattern of tilts is lower, by 9 meV for each NH₂."]}, "run_times": ["search for the lowest product with the learned potential PET-MAD and D3(BJ), 2 runs (120 to 124 atoms): 547 to 578 s each on 16 vCPUs (AMD EPYC).", "search for the step's paths with the learned potential PET-MAD and D3(BJ) (124 atoms): 4,872 s on 16 vCPUs (AMD EPYC).", "starts for a second search with the learned potential PET-MAD and D3(BJ) (124 atoms): 619 s on 8 vCPUs (AMD EPYC).", "searches for saddles and their ends with a learned potential, and not DFT (124 atoms): 122 s on one shared H100.", "single points on a second search's paths with the learned potential PET-MAD and D3(BJ) (124 atoms): 347 s on 4 vCPUs (Intel Xeon).", "first guesses at the step's saddles with the learned potential PET-MAD and D3(BJ) (120 atoms): 397 s on 16 vCPUs (AMD EPYC).", "relaxations with a learned potential, and not DFT (120 atoms): 20 s on one shared H100.", "checks of the proposed structures with the learned potential PET-MAD and D3(BJ) (120 atoms): 29 s on 8 vCPUs (Intel Xeon).", "search for adsorbed complexes with the learned potential PET-MAD and D3(BJ), 3 runs (124 atoms): 612 to 941 s each on 16 vCPUs (AMD EPYC, Intel Xeon).", "single points of a molecule or a capped cluster in HSE06-D3(BJ), ωB97M-V, r²SCAN+rVV10, in a triple-zeta basis, in PySCF, 10 runs (2 to 17 atoms): 9 to 116 s each on 8 vCPUs (AMD EPYC, Intel Xeon).", "CCSD(T) of a molecule or a capped cluster in a triple-zeta basis, with MP2 in a quadruple-zeta one, in PySCF, 4 runs (2 to 11 atoms): 7 to 100 s each on 8 vCPUs (AMD EPYC, Intel Xeon).", "CCSD(T) of a molecule or a capped cluster in a triple-zeta basis, with MP2 in a quadruple-zeta one, in PySCF, 6 runs (13 to 17 atoms): 156 to 1,081 s each on 16 vCPUs (AMD EPYC, Intel Xeon)."]}